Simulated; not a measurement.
{"formula": "NpHS", "space_group": "P-6m2", "property": "magnetic ground state among collinear orders", "method": {"name": "r²SCAN", "program": "dft", "known_error": "On compounds of Ce, Yb and the actinides in our tests, it told rightly whether a magnet has a net moment or is an antiferromagnet in 29 of 41, and gave moments to 30 of 43 that have no magnetic order."}, "notes": ["The moments are spins alone, and a site's is that within a sphere whose radius is about 0.4 of its atom's shortest bond.", "The values with spin–orbit coupling rest on a further run, with no atom moved and the spins started along c. All the others leave it out. A small change in an actinide's spin doesn't show that the coupling matters little.", "A partly filled 5f shell has several states in r²SCAN, and a calculation can end in one that is up to 0.1 eV per atom above the lowest, with another gap and another ranking of the magnetic orders.", "The moments on neptunium are the spins alone, without the orbital moment, which opposes the spin and is usually as large or larger. The real moments on neptunium, and their order, may be quite different, or they may vanish.", "r²SCAN puts the filled 5f levels of neptunium too high and the empty ones too low, so the real gap may be much wider than r²SCAN's.", "With spin–orbit coupling a gap in r²SCAN is usually too narrow, so it needn't be nearer the real one than the gap without."], "caution": "Some of these results are doubtful; see the notes after them.", "values": {"magnetic_order": "antiferromagnetic", "kind_of_order_is_decided_in_this_method": false, "net_moment_μB_per_formula_unit": 0.0, "site_moments_μB": {"Np": [3.2, -3.2]}, "with_spin_orbit": {"sizes_of_spin_moments_μB": {"Np": 3.05}}, "without_it_on_the_same_k_points": {"sizes_of_spin_moments_μB": {"Np": 3.2}}, "list_of_orders_from_another_structure_or_filling": [{"order": "the ground state's order (spins opposed in none of the Np–Np pairs at 3.81 Å, 2/3 at 3.88 Å, 2/3 at 5.43 Å and 1/3 at 6.72 Å)", "energy_meV_per_magnetic_atom": -209}, {"order": "parallel spins", "energy_meV_per_magnetic_atom": 0}, {"order": "spins opposed in all of the Np–Np pairs at 3.81 Å, 2/3 at 3.88 Å, 1/3 at 5.43 Å and 1/3 at 6.72 Å", "energy_meV_per_magnetic_atom": 13.7}, {"order": "spins opposed in none of the Np–Np pairs at 3.81 Å, 2/3 at 3.88 Å, 2/3 at 5.43 Å and 2/3 at 6.72 Å", "energy_meV_per_magnetic_atom": 14.0}]}, "structure": {"cell": {"a": 3.871, "c": 3.837}, "sites": [["Np", "1a", 0, 0, 0], ["H", "1c", "1/3", "2/3", 0], ["S", "1f", "2/3", "1/3", 0.5]], "relaxed_in": "r²SCAN", "starting_structure": "a calculated one, made by putting other elements into a structure from the Materials Project or the Crystallography Open Database and relaxing it with the learned potential PET-OMat"}, "ground_state": {"method": "r²SCAN", "program": "dft", "energy_above_hull_meV_per_atom": 0}, "notes_on_the_results": {"notes": ["By their coarse meshes of k-points, the list's energies can be several meV off.", "The runs in the list of orders had another structure, spin state or filling of the orbitals than the ground state, so their energies don't measure the coupling of its spins.", "Spins are parallel out to 3.84 Å, and opposed in 2/3 of the Np–Np pairs at 3.87 Å and in 2/3 at 5.45 Å. The spins form (110) layers 1.9 Å apart, two up and two down.", "This is the lowest state found from six collinear starts. The list's distances and energies, per Np, are from rougher runs with fewer k-points, on the structure relaxed from parallel spins. With the two compared states relaxed and with the full k-points, this state lies 214 meV per Np below parallel spins. The list leaves out further states, from +14.7 up.", "In its magnetic order, a distortion strains the crystal by up to 0.2% and shifts atoms by up to 0.03 Å, which is averaged out in the structure that is given. Before that averaging, Np has 3 H (1 at 2.22, 1 at 2.23 and 1 at 2.25 Å).", "Its orders lie further apart than couplings of spins could put them, mostly by their fillings of the 5f orbitals, so the order is in doubt."]}}